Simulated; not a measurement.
{"formula": "ErPtZn", "space_group": "Pnma", "property": "electric field gradients and quadrupole couplings", "method": {"name": "r²SCAN", "program": "our DFT code", "known_error": "These runs use's own PAW data, which differ from the ground state's."}, "notes": ["The gradients are for atoms at rest. Vzz is the tensor's principal value of largest size. A coupling is the size of eQVzz/h, for the isotope's tabulated quadrupole moment Q (Stone, IAEA, INDC(NDS)-0833, 2021).", "Spin–orbit coupling is left out, which can move the gradients at and beside Pt. In our tests it moved some heavy elements' by next to nothing, and Bi's in Bi₂Se₃ by over half.", "We haven't compared a gradient at Pt with measurement, so the known error doesn't cover it.", "In our tests on five metals of lanthanides with 4f in the core, each relaxed in both codes, our DFT code's and VASP's gradients at atoms other than the lanthanide and Pt differed by up to a quarter, and small ones and their asymmetries by more.", "Any hyperfine field from the 4f moments of Er is left out.", "The remaining notes are on the crystal's structure and ground state.", "Er is calculated as trivalent, with its 4f electrons held in the core, so their moment and levels are left out. Its PAW file is pslibrary's, regenerated with an added f projector that was set by agreement with VASP.", "The ground state's values with spin–orbit coupling are our DFT code's without it, plus the changes that VASP finds in r²SCAN, since our DFT code can't add it with our PAW files that hold 4f electrons in the core."], "caution": "Some of these results are doubtful; see the notes after them.", "values": {"sites": {"Er": {"Vzz_1e21_V_per_m2": null}, "Pt": {"Vzz_1e21_V_per_m2": 25.8, "asymmetry": 0.79, "Vzz_axis": "at 87° to its shortest bond (to Zn)"}, "Zn": {"Vzz_1e21_V_per_m2": -3.44, "asymmetry": 0.15, "isotope": "67Zn", "quadrupole_coupling_size_MHz": 10.1, "highest_NQR_line_MHz": 3.03}}}, "structure": {"cell": {"a": 6.869, "b": 4.056, "c": 8.113}, "sites": [["Er", "4c", 0.0454, 0.25, 0.1851], ["Pt", "4c", 0.2493, 0.25, 0.8773], ["Zn", "4c", 0.1344, 0.25, 0.5631]], "relaxed_in": "r²SCAN", "starting_structure": "a calculated one from the Materials Project"}, "ground_state": {"method": "r²SCAN", "program": "our DFT code", "energy_above_hull_meV_per_atom": 0, "magnetic_order_without_4f_moments": "none"}, "notes_on_the_results": {"notes": ["In 10²¹ V/m², Vzz comes out as +9.7 (asymmetry 0.03) at Er. That isn't given as a value, since the 4f electrons are frozen as a round shell, which leaves out their own gradient.", "By Löwdin's projections in our DFT code, Pt's d orbitals hold 9.14 electrons, and dxy + dx²−y² − (dxz + dyz)/2 − dz² is +0.02, with z along the axis of Vzz. These counts move charge from anions to cations, so they compare only between sites with like neighbours, and to about 0.03 electron. A positive imbalance makes Vzz more positive, but uneven p orbitals, which aren't counted, often outweigh it.", "The gradient at Pt is what is left of large parts that cancel.", "At Zn, a coarser mesh of k-points may change the gradient by up to a quarter, or by 0.04 × 10²¹ V/m² where it is small.", "The remaining notes are on the crystal's structure and ground state.", "Learned potentials relaxed some other structures of this formula and put them higher, and DFT didn't calculate them, so one may still be lower."]}, "run_times": {"this_property": ["Our DFT code, r²SCAN single point with electric field gradients (12 atoms, 840 k-points): 4.2 min on 4 vCPUs (Intel Xeon).", "Our DFT code, r²SCAN single point with electric field gradients on a coarser k-mesh as a check (12 atoms, 360 k-points): 35 s on 4 vCPUs (Intel Xeon).", "Our DFT code, r²SCAN single point (12 atoms, 360 k-points): 50 s on 4 vCPUs (AMD EPYC).", "Together these used 22 vCPU-minutes."]}}